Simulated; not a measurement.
{"formula": "Nb3VS6", "space_group": "P6_322", "property": "dilute substitutional solute", "of": {"solute": "Si"}, "method": {"name": "r²SCAN supercell, relaxed in a fixed cell and corrected for its strain", "program": "dft", "known_error": "In pure non-magnetic metals, plain r²SCAN missed 22 measured heats of solution by 0.13 eV on average and up to 0.5, 32 changes of volume by 0.6 Å³ and up to 3.8, with transition metals' the worst, and 18 bindings with a vacancy by 0.07 eV and up to 0.2, and all three heats at saturation were 0.3 to 0.7 eV too high; no compound was checked; no magnet was checked in this functional."}, "notes": ["One atom of Si took the place of one of V or S or Nb in an antiferromagnetic supercell of 60 atoms that repeats every 10.0 Å, and the atoms were relaxed in the fixed cell. Each of four unlike sites was calculated.", "An element's sites are numbered in the order in which the structure lists them.", "The remaining notes are on the crystal's structure and ground state.", "r²SCAN can give a metal moments that are too large, or that the real one lacks, and can choose the wrong order."], "caution": "Some of these results are doubtful; see the notes after them.", "values": {"replaces": "V", "heat_of_solution_from_its_element_eV": 0.58, "chemical_potential_of_the_replaced_atom_for_that_heat_from_its_element_eV": -2.85, "heat_of_solution_at_saturation_eV": 1.11, "change_of_volume_Å3_per_solute_atom": 2.5}, "structure": {"cell": {"a": 5.8, "c": 12.218}, "sites": [["Nb", "2a", 0, 0, 0], ["Nb", "4f", "1/3", "2/3", 0.5024], ["V", "2c", "1/3", "2/3", 0.25], ["S", "12i", 0.0032, 0.3346, 0.372]], "relaxed_in": "r²SCAN", "starting_structure": "a calculated one from the Materials Project"}, "ground_state": {"method": "r²SCAN", "program": "dft", "energy_above_hull_meV_per_atom": 0, "magnetic_order": "antiferromagnetic", "kind_of_order_is_decided_in_this_method": false}, "notes_on_the_results": {"notes": ["Its heat of solution on V is 0.58 eV, counted from Si (space group Fd-3m). That is for the growth of the host that favours the solute most, with a chemical potential, counted from the element at 0 K, of −2.85 eV for V, in equilibrium with solid Nb₄VS₈ from the Materials Project. The heat would be 1.45 eV on S, 1.66 eV on Nb2 and 1.83 eV on Nb1, in the growth that favours each. So those differences needn't be site preferences. The Si prefers the site of V to that of Nb2 by 2.31 eV where the host is grown poorest in V, the site of S to that of V by 1.58 eV where it is poorest in S, and the site of V to that of Nb2 by 1.09 eV where it is poorest in Nb. At saturation the heat on V is 1.11 eV, with chemical potentials, counted from the elements at 0 K, of 0.00 eV for Si and −2.31 eV for V, in equilibrium with elemental Si, solid Nb₂S₃ from our own calculations and solid SiS₂ from the Materials Project. That heat depends on how stable solid Nb₂S₃ really is, for which only a predicted structure was used. The higher the heat at saturation, the less dissolves.", "With the Si on V, relaxing moves the nearest atoms: 6 S by under 0.01 Å. The Si stays on the site, and as nearest neighbours has 6 S at 2.44 Å. By the cell's stress and the host's bulk modulus, each atom of Si would swell the crystal by 2.5 Å³, or 14% of a mean atom's volume. The Si itself has next to no moment. The cell has a net moment of 1.69 μB.", "On S the Si would change the volume by +1.2 Å³, has a moment of 0.15 μB, and has 1 V at 2.38 Å and 3 Nb at 2.59 to 2.62 Å. On Nb2 it would change the volume by +2.5 Å³, ends 0.67 Å off the site, has next to no moment, and has 5 S at 2.22 to 2.49 Å. On Nb1 it would change the volume by +4.3 Å³, ends 0.82 Å off the site, has next to no moment, and has 4 S at 2.26 Å.", "No site between the atoms was calculated. Each cell was relaxed again after the Si had been pushed 0.3 Å off its place, so that no symmetry could hold it. That lowered the cell's energy by 0.23 eV for the lone Si on Nb2 and 0.19 eV for the lone Si on Nb1, and the results above are for those forms. A lower form may still have been missed. Zero-point motion and the entropy of vibrations are left out.", "Only the neutral solute was calculated. The host's bands only touch or overlap slightly, so the real crystal may have a gap, and a charged solute may then cost less.", "The remaining notes are on the crystal's structure and ground state.", "The magnetic order is undecided, since the lowest states are too close to rank with confidence.", "The ground state's bands, in r²SCAN, touch or overlap only slightly, and that functional can close a real gap."]}, "run_times": {"this_property": ["Choice of a supercell: 3 s on 16 vCPUs (AMD EPYC).", "r²SCAN single point, 9 runs (spin-polarised): from 40 s (20 atoms, 540 k-points) to 9.7 min (60 atoms, 180 k-points) on 16 vCPUs (AMD EPYC), summing to 37 min.", "r²SCAN relaxation in a fixed cell, 14 runs (60 atoms, 3×3×3 k-mesh, spin-polarised): from 54 s (4 steps) to 3.6 min (6 steps) on 16 vCPUs (AMD EPYC), summing to 31 min.", "Together these used 18 vCPU-hours.", "Its runs, timed or not, include those on the perfect crystal, but not any shared ones behind its elements' energies and its competing phases."]}}